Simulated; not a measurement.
{"formula": "Ru2Ir", "space_group": "Cm", "property": "orbital make-up of the electronic states", "method": {"name": "r²SCAN, with Löwdin's projections of the states", "program": "our DFT code", "known_error": "In our tests on 61 crystals, our DFT code and VASP agreed within 0.05 eV on a centre and 1 point on a share nine times in ten, but another choice of orbitals often changes a share by 10 to 60% of itself, and typically moves a centre by 0.1 eV, or by 0.3 for an early metal's d and 0.7 for a metal's p."}, "notes": ["Our DFT code projects the states on free atoms' orbitals, made orthogonal by Löwdin's method, and our own script averages over energy, so counts and shares are approximate.", "A shell's centre is the mean energy of the middle 80% of its filled states, over all its element's atoms, and its marks are the means around their 10% and 90% points. Its count includes its share of the bonds, so a formally empty shell has one too.", "Energies are from the Fermi level, and states are counted down to −12 eV. A shell may have gaps between its marks, so its centre is a mean and needn't be a level. Weight in a distant band can pull a mark far out, and the centre too.", "Densities of states are of both spins, and are converged to about 5%, except beside narrow peaks and in dips. Those at the Fermi level are averaged over about 0.1 eV, so beside a steep edge they take in its tail.", "The rest of the states lies in shells that aren't named, such as most elements' outer s, or in no orbital, as between the atoms. Most metals' empty p shells aren't projected on, so their neighbours' counts and shares take in part of that weight.", "These states are calculated without spin–orbit coupling, which would split Ir 5d."], "caution": "The crystal's structure or ground state is in some doubt; see the notes after the results.", "values": {"filled_shells": {"Ru 4d": {"electrons_per_atom": 7.1, "centre_eV": -3.41, "lower_mark_eV": -6.2, "upper_mark_eV": -0.9}, "Ir 5d": {"electrons_per_atom": 7.8, "centre_eV": -4.15, "lower_mark_eV": -6.6, "upper_mark_eV": -1.3}}, "states_at_the_fermi_level_per_eV_per_atom": 0.79, "mean_states_per_eV_per_atom_in_ranges_from_the_fermi_level": {"−1.5 to 0 eV": 0.81, "−0.3 to 0 eV": 0.78, "0 to 0.3 eV": 0.84, "0 to 1.5 eV": 1.34}, "shares_at_the_fermi_level_percent": {"Ru 4d": 67, "Ir 5d": 27, "the rest": 6}, "states_at_the_fermi_level_per_eV_per_atom_of_its_element": {"Ru 4d": 0.79, "Ir 5d": 0.64}}, "structure": {"cell": {"a": 9.801, "b": 2.713, "c": 6.374, "beta": 103.72}, "sites": [["Ru", "2a", 0, 0, 0], ["Ru", "2a", 0.0556, 0, 0.6124], ["Ru", "2a", 0.3338, 0, 0.6671], ["Ru", "2a", 0.6666, 0, 0.336], ["Ir", "2a", 0.3903, 0, 0.2814], ["Ir", "2a", 0.7211, 0, 0.9427]], "relaxed_in": "r²SCAN", "starting_structure": "a calculated one from the Alexandria database"}, "ground_state": {"method": "r²SCAN", "program": "our DFT code", "energy_above_hull_meV_per_atom": 12, "magnetic_order": "none"}, "notes_on_the_results": {"notes": ["Within 1.5 eV of the Fermi level the density of states, per eV and atom and averaged over about 0.1 eV, is highest (1.89) at +1.25 eV. Within 1.5 eV of the Fermi level it is lowest (0.74) at −0.40 eV.", "The remaining notes are on the crystal's structure and ground state.", "The crystal lies 12 meV per atom above another structure of this formula, one from Alexandria in space group Cmcm."]}, "run_times": {"this_property": ["Our DFT code, r²SCAN single point with density of states (6 atoms, 1,176 k-points, 6,875-point k-mesh for the density of states): 92 s on 16 vCPUs (Intel Xeon)."]}}